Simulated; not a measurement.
{"formula": "MgNiRhSn", "space_group": "F-43m", "property": "relaxed structure and formation energy", "method": {"name": "r²SCAN", "program": "dft", "known_error": "On alloys and other crystals with few anions or none in our tests, it missed measured formation enthalpies by 0.05 eV per atom and volumes by 1.5% on average. Its competing phases and elements may have used any of our builds. Put on one zero, their energies agreed within 0.13 meV per atom in nine of ten, but about one magnetic run in fifty ended in another state."}, "notes": ["A learned potential took the relaxation's first steps, and DFT finished it. No distortion of lower symmetry was looked for, except any that an order of spins or orbitals brings, so the crystal may be unstable against one.", "The values with spin–orbit coupling rest on a further run, with no atom moved. All the others leave it out.", "The hull is built from a list of measured and predicted phases of these elements, in the same method. Most of those were relaxed by a learned potential and then loosely by DFT, which in a few left the potential's cell as it was.", "In our tests the cohesive energies of 22 transition metals missed by 0.4 eV per atom on average, and a compound carries its elements' errors in proportion.", "The states at the Fermi level are averaged over about 0.1 eV.", "Our list of phases has no other structure of this formula, so none was compared.", "r²SCAN puts grey tin, the reference for Sn, about 0.1 eV per atom too far below white tin, the metal (against the real difference in Mehl et al., arXiv:2010.07168). So a metal's formation energy can be about 0.1 eV too high for each Sn atom, as our fit to measured intermetallics also finds, with a wide scatter. That changes its energy above the hull only where elemental Sn is a competing phase."], "structure": {"cell": {"a": 6.219}, "sites": [["Mg", "4a", 0, 0, 0], ["Ni", "4c", 0.25, 0.25, 0.25], ["Rh", "4d", 0.75, 0.75, 0.75], ["Sn", "4b", 0.5, 0.5, 0.5]], "relaxed_in": "r²SCAN", "before_relaxation": {"source": "a calculated one from the Open Quantum Materials Database", "space_group": "F-43m", "cell": {"a": 6.286}, "sites": [["Mg", "4a", 0, 0, 0], ["Ni", "4c", 0.25, 0.25, 0.25], ["Rh", "4d", 0.75, 0.75, 0.75], ["Sn", "4b", 0.5, 0.5, 0.5]]}}, "values": {"formation_energy_eV_per_atom": -0.406, "energy_above_hull_meV_per_atom": 52, "cohesive_energy_eV_per_atom": 4.17, "band_gap_eV": 0.0, "states_at_fermi_level_per_eV_per_atom": 0.66, "unenhanced_sommerfeld_coefficient_mJ_per_K2_per_mol_of_atoms": 1.56, "density_g_per_cm3": 8.41, "volume_Å3_per_atom": 15.03, "magnetic_order": "none", "formation_energy_with_spin_orbit_eV_per_atom": -0.403, "band_gap_with_spin_orbit_eV": 0.0, "states_at_fermi_level_with_spin_orbit_per_eV_per_atom": 0.67, "dimensions_of_bonding": 3, "is_polar": false, "nearest_neighbours_Å": {"Mg–Ni": 2.69, "Mg–Rh": 2.69, "Ni–Sn": 2.69}, "neighbours": {"Mg": "4 Ni at 2.69 Å, 4 Rh at 2.69 Å and 6 Sn at 3.11 Å", "Ni": "4 Mg at 2.69 Å, 4 Sn at 2.69 Å and 6 Rh at 3.11 Å", "Rh": "4 Mg at 2.69 Å, 4 Sn at 2.69 Å and 6 Ni at 3.11 Å", "Sn": "4 Ni at 2.69 Å, 4 Rh at 2.69 Å and 6 Mg at 3.11 Å"}, "lowest_mixture_of_other_formulas": [{"formula": "Mg2Rh3Sn", "space_group": "P-3m1", "share_of_atoms": 0.5, "formation_energy_eV_per_atom": -0.664, "structure_is_from": "OQMD"}, {"formula": "Mg2Ni3Sn2", "space_group": "R3m", "share_of_atoms": 0.292, "formation_energy_eV_per_atom": -0.277, "structure_is_from": "OQMD"}, {"formula": "Ni3Sn2", "space_group": "Pnma", "share_of_atoms": 0.208, "formation_energy_eV_per_atom": -0.215, "structure_is_from": "the Materials Project"}], "energy_above_that_mixture_meV_per_atom": 52}, "notes_on_the_results": {"notes": ["The formation energy is relative to hcp Mg, ferromagnetic fcc Ni, fcc Rh and grey Sn.", "No lower state came from starting with parallel or opposed spins. The first, coarse run had moments, which died in the relaxation."]}, "run_times": {"relaxation_and_ground_state": ["The learned potential PET-OMat, first guess at the structure, which DFT may not use (4 atoms): 7 s on 4 vCPUs (Intel Xeon).", "r²SCAN single point, 7 runs: from 5 s (4 atoms, 5×5×5 k-mesh, spin-polarised) to 15 s (8 atoms, 256 k-points, spin-polarised, light settings) on 4 vCPUs (AMD EPYC), summing to 58 s.", "r²SCAN relaxation, 3 runs (4 atoms): from 9 s (9×9×9 k-mesh, spin-polarised, 4 steps) to 15 s (15×15×15 k-mesh, 4 steps) on 4 vCPUs (AMD EPYC), summing to 35 s.", "r²SCAN single point with band energies (4 atoms, 9×9×9 k-mesh, bands at 132 k-points): 9 s on 4 vCPUs (AMD EPYC).", "r²SCAN single point with density of states (4 atoms, 13×13×13 k-mesh): 11 s on 4 vCPUs (AMD EPYC).", "r²SCAN+SOC single point with density of states (4 atoms, 13×13×13 k-mesh): 11 s on 16 vCPUs (AMD EPYC).", "Together these used 11 vCPU-minutes."]}}